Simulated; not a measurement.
{"formula": "CaScMg6", "space_group": "P-6m2", "property": "surface energy and work function", "of": {"face": "(0 0 0 1)", "terminations": ["CaMg3, with ScMg3 at 2.59 Å beneath it as cut", "ScMg3, with CaMg3 at 2.59 Å beneath it as cut"]}, "method": {"name": "r²SCAN on a slab", "program": "dft", "known_error": "In our r²SCAN tests, work functions were 0.2 eV too low on average and up to 0.7 (37 faces of 16 crystals), and five elements' mean surface energies within 21% of measurement; compounds' are untested."}, "notes": ["The surface stress is rough: in our test on one face of a metal, it went from 0.8 to 1.9 N/m with the mesh and the thickness.", "The cut breaks 15.8 Mg–Mg (3.20 Å), 7.9 Ca–Mg (3.27 Å) and 7.9 Sc–Mg (3.22 Å) bonds per nm², for the two new faces together.", "The slab's two sides differ, so its energy and stress are their means, and any pair of numbers is in the order of the terminations.", "The slab is bare and stoichiometric. A learned potential (PET-OMat) chose its cut and starting positions, from which r²SCAN relaxed it, with its middle held. A reconstruction may have been missed, and no other thickness was tried."], "values": {"mean_surface_energy_J_per_m2": 0.73, "work_function_eV": [3.41, 3.76], "mean_tensile_surface_stress_averaged_over_directions_N_per_m": 0.9, "outer_atoms_move_out_from_slab_middle_A": [{"Ca": 0.31, "Mg": -0.05}, {"Sc": -0.17, "Mg": 0.11}]}, "structure": {"cell": {"a": 6.632, "c": 5.174}, "sites": [["Ca", "1a", 0, 0, 0], ["Sc", "1d", "1/3", "2/3", 0.5], ["Mg", "3j", 0.4995, 0.5005, 0], ["Mg", "3k", 0.8258, 0.1742, 0.5]], "relaxed_in": "r²SCAN", "starting_structure": "a calculated one, made by putting other elements into a structure from the Materials Project or the Crystallography Open Database and relaxing it with the learned potential PET-OMat", "slab": {"atoms": 24, "thickness_A": 15.5, "surface_cell": {"a": 6.63, "b": 6.63, "gamma": 120.0}}}, "ground_state": {"method": "r²SCAN", "program": "dft", "energy_above_hull_meV_per_atom": 41, "magnetic_order": "none"}, "run_times": {"this_property": ["The learned potential PET-OMat, first guess at the structure, which DFT may not use (8 atoms): 7 s on 4 vCPUs (AMD EPYC).", "The learned potential PET-OMat, screening and relaxations of candidate slabs, 3 runs (at most 112 atoms): from 19 s (1 face) to 3.1 min (12 faces) on 16 vCPUs (AMD EPYC), summing to 4.3 min.", "r²SCAN relaxation in a fixed cell, 5 runs (24 atoms, cell with vacuum, 4 steps): from 22 s to 1.9 min (both of those: 42 k-points) on 16 vCPUs, summing to 3.8 min.", "r²SCAN single point, 5 runs (24 atoms, cell with vacuum): from 25 s to 81 s (both of those: 81 k-points) on 16 vCPUs (Intel Xeon), summing to 4.0 min.", "r²SCAN single point, 3 runs (8 atoms): from 35 s (1,053 k-points) to 2.4 min (1,377 k-points) on 4 vCPUs (Intel Xeon), summing to 4.9 min.", "Together these used 3.6 vCPU-hours.", "These runs were for 5 cuts of its faces together."]}}